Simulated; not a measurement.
{"formula": "MgCd7Te8", "space_group": "F-43m", "property": "core-level shift in X-ray photoemission", "of": {"line": "Mg 2p", "reference": "magnesium, in space group 194"}, "method": {"name": "r²SCAN without spin–orbit coupling, with a core electron taken out of one atom in a supercell of 64 atoms, and the valence electrons relaxed (ΔSCF). Our own script subtracts the reference crystal's result", "program": "VASP 6.6.1, with our DFT code and pydefect 0.10.1 for a charged supercell's images", "known_error": "In our tests on 31 lines of mostly covalent crystals with a gap and no oxygen or halogen, it missed the measured shifts by 0.3 eV on average, usually too high, and by about 0.9 in diamond, AlN and ZnS, while in ionic oxides most shifts were about 1 eV too high."}, "notes": ["The hole leaves the supercell charged. The screening part includes a correction of +0.22 eV for its periodic images, with the electrons' permittivity of 7.1 that our DFT code gives in r²SCAN.", "Counted from the valence band's top, as the known error's measurements of such crystals are too, a shift tells as much of that top as of the atom's charge. Counted from the Fermi level, as most spectra are, the line would lie higher by up to that top's real distance from the conduction band. The top is r²SCAN's, whose error differs between kinds of state, so a small shift between two crystals with unlike tops may be the functional's.", "If the valence band's top is mainly of the p states of Te, spin–orbit coupling would raise it, and the shift with it, by tenths of an eV.", "A positive shift is a higher binding energy than the reference's. The initial-state part is from the level's depth in the ground state, and the screening part is positive where the hole is screened less well than in the reference. Satellites, vibrations and surfaces are left out.", "The level's depth is from the crystal's own cell, and the screening part from two runs of the supercell with the same settings, with the hole and without. There the hole's atom is a species of its own, and the others may have softer PAW files.", "The reference was calculated at its measured structure.", "The remaining notes are on the crystal's structure and ground state.", "The gap in r²SCAN+rVV10 is typically 20 to 30% too narrow, by our tests.", "With spin–orbit coupling a gap in r²SCAN+rVV10 is usually too narrow, so it needn't be nearer the real one than the gap without."], "caution": "The crystal's structure or ground state is in some doubt; see the notes after the results.", "values": {"binding_energy_from_the_valence_band_top_eV": 49.89, "binding_energy_shift_eV": 0.39, "initial_state_part_eV": -0.52, "screening_part_eV": 0.91, "counted_from": "the valence band's top", "reference_counted_from": "the Fermi level"}, "structure": {"cell": {"a": 13.013}, "sites": [["Mg", "4a", 0, 0, 0], ["Cd", "4b", 0.5, 0.5, 0.5], ["Cd", "24g", 0.0007, 0.25, 0.25], ["Te", "16e", 0.1236, 0.1236, 0.1236], ["Te", "16e", 0.625, 0.625, 0.625]], "relaxed_in": "r²SCAN+rVV10", "starting_structure": "an ordered model of a disordered alloy, made by putting other elements into a structure from the Materials Project or the Crystallography Open Database and relaxing it with the learned potential PET-OMat"}, "ground_state": {"method": "r²SCAN+rVV10", "program": "our DFT code", "energy_above_hull_meV_per_atom": 1, "magnetic_order": "none"}, "notes_on_the_results": {"notes": ["The remaining notes are on the crystal's structure and ground state.", "The ground state's band edges weren't searched for again with spin–orbit coupling, so its gap with that may be too wide."]}, "run_times": {"this_property": ["Our DFT code, r²SCAN DFPT permittivity and Born charges with their ground state (16 atoms, 4×4×4 k-mesh, further k-points of its own for the field's response): 46 s on 16 vCPUs (AMD EPYC).", "pydefect, image-charge correction: 2 s on 4 vCPUs (AMD EPYC).", "Its runs, timed or not, include those on its reference."]}}